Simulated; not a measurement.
{"title": "A matched pair for the selective deposition of Ru: Ru(tmm)(CO)₃, with SiMe₃(NMe₂) as the inhibitor, on oxidised Mo and on SiO₂", "precursor": "Ru(tmm)(CO)₃ [tricarbonyl(trimethylenemethane)ruthenium]", "inhibitor": "SiMe₃(NMe₂) [(dimethylamino)trimethylsilane]", "co-reactant": "H₂ [hydrogen]", "series": ["Selective deposition: Ru(tmm)(CO)₃ [tricarbonyl(trimethylenemethane)ruthenium], after SiMe₃(NMe₂) [(dimethylamino)trimethylsilane], on two surfaces. The first is each member in turn, and the second is amorphous SiO₂ with 4.1 OH per nm²", "Selective deposition: Ru(tmm)(CO)₃ [tricarbonyl(trimethylenemethane)ruthenium], after each inhibitor, on two surfaces. The first is amorphous MoO₃ with 4.1 OH per nm² (a model of molybdenum's native oxide), and the second is amorphous SiO₂ with 4.1 OH per nm²"], "method": "Plane-wave PAW DFT, on periodic slabs. Learned potentials quenched any glass and proposed the poses and paths, and r²SCAN+rVV10 refined the lowest, so it gives the structures, bond lengths and charges. The other functionals' energies are single points on those structures, with hybrids only where the slab has a gap. A lower pose or path may exist, and only a few sorts of first reaction were searched. On a layer those were up to three sorts at what is left of the surface, and one attack on the inhibitor.", "known_errors": "Such calculations failed our test of whether they predict a measured selectivity. A kinetic rule, which we fixed beforehand, turned their energies into a call of growth on one surface, on the other, or with no selectivity. It was right for 22 of 50 published cases (44%), where always saying “no selectivity” is right for 25. Of the 25 selective cases it got 6 and had 3 backwards, and it called 9 of the other 25 selective. Where all the functionals agreed it was right for 19 of 38. On 24 further cases it got 11, as does that same guess. This tests the slabs, the energies and that rule together, and says nothing of any one energy's accuracy. The simpler comparisons of rates that are given here weren't tested themselves, and neither they nor the methods' agreement should be read as a forecast of whether or where a film grows. Each surface is one small, ideal patch, which is taken to stay as it is. A rate is that of the most reactive site that was found, however scarce, so a face with few such sites can seem as reactive as one with many. Steps, grain boundaries, dirt, later reactions, the precursor's decomposition in the gas and the growth of nuclei are left out, so a ratio of first steps' rates isn't a film's selectivity. This method's transition states missed our check against measurements: r²SCAN+rVV10 put 18 of 19, mostly of small molecules on silicon and metals, lower against the gas than experiments do, and was off by 0.38 eV on average (76% of their mean size, or 3.7 decades in a rate at 250 °C), and rev-vdW-DF2 by 0.30 eV (59%). A second check judged r²SCAN+rVV10's mean errors by pass marks that we fixed beforehand. Its measurements are mostly of small molecules, and its desorptions mostly of weakly bound ones, near 200 K. The 55 free-energy barriers to desorption from metals were 22% off, mostly too high, which passes, but is no better than guessing one value for all (rev-vdW-DF2 was 30% off, mostly too low, and misses). Without Au and Ag r²SCAN+rVV10's error is 32%, which would miss. The 31 on bare oxides and graphite were 18% off, which passes (rev-vdW-DF2 was 29% off, and misses). The 20 prefactors of desorption were 1.5 decades off, mostly too high, which only just passes, but is no better than guessing one value for all. The 16 free-energy barriers to a first reaction on metals were 26% off, mostly too low, which misses (rev-vdW-DF2 was 26% off, mostly too low, and misses). The 14 free-energy barriers to a layer's decomposition on metals were 51% off, mostly too high, which misses, and is no better than guessing one value for all (rev-vdW-DF2 was 50% off, and misses). The worst was four times too high, in a perfect layer that left its fragments no free site, and 3 more layers gave no value. The 10 chances that a precursor reacts at a collision were 4.2 decades off, too high in 8, which misses, and is no better than guessing one value for all (rev-vdW-DF2 was 4.0 decades off, too high in 8, and misses). About half of those references are our estimates from the dose that saturates a face, whereas the calculation is for its best site. The 12 chances that H₂ or CH₄ reacts at a collision with a metal were 1.6 decades off, too high in 12, which passes (rev-vdW-DF2 was 1.0 decades off, too high in 10, and passes). The 43 full layers' densities were 27% off, which misses. On metals the outcome was right for 42 of 43 molecules that react on heating, and 18 of 27 that leave whole, which misses. Another 5 of its slowest cases hadn't ended. No rate was checked for a precursor of Mo, Ru or Hf, on a native oxide, or for any precursor on a layer. The SiO₂ slab isn't in its lowest form. The values here count from the slab as it was prepared, unless they say otherwise.", "definitions": "Energies are electronic ones, in eV, with no zero-point term. A binding energy, a top and a reaction energy count from the surface and the molecule apart, and are negative where they lie lower. A reaction's top is its highest saddle, or what stands in for one, and its products may lie higher still. Its barrier is that top above the whole molecule's bound state, as it's given. No barrier was searched between that state and the gas or a path's start, so the desorption barrier is taken as the binding's size. A reaction's values are those of the site where its path was followed, and its product may lie lower at another. A table of the fastest reaction's rates takes each method's own fastest at each temperature. But on a layer each reaction's way in from the gas was followed too, and gives the top where it's the harder step. A layer's loss counts from the intact layer, with any co-reactant apart. It's that of one of the better-held molecules, so a weaker one may go sooner, and the last ones later. A method that has no value for it is given r²SCAN+rVV10's in the fates. Those and the uptakes are a freshly dosed layer's, before any co-reactant. A star marks what is bound to the surface, and ·H a molecule or ligand that has taken up a hydrogen.", "rates": {"about": "Rates are by transition-state theory, from each named method's energies on r²SCAN+rVV10's structures, with a value for each temperature. The spread is the range of the methods' logarithms. rev-vdW-DF2 and optB88-vdW are close kin, so their agreement shows little. Gases are ideal, with their translation, rigid rotation, symmetry number and spin. Calculated vibrations are r²SCAN+rVV10's harmonic ones, of the whole molecule and of the surface's light atoms that it engages. A small imaginary one counts as real, and any under 50 cm⁻¹ is raised to that. Estimated vibrations come from a rule of ours, which turns a gas's rigid motions into soft vibrations and is fitted to calculated ones, so their prefactors are only typical ones. On 919 calculated states, most of them outside that fit, it misses the free energy's thermal part by 12% on average (about 13-fold in a rate at 280 °C), and by far more with bulky ligands, so it's shifted to match a like calculated state where there is one. For a bulky precursor that is bonded or reacting on an insulator's layer, that shift instead comes from fits of ours to how tightly its structure is held, made on about 4,000 calculated states. With each face left out in turn, they miss those states' thermal part by 5% on average (about threefold in a rate at 250 °C). They're less sure in the most crowded states, and at a top that is no saddle. Every site is taken to cover 0.2 nm², to match the calculated one, to ignore its neighbours and to trap each molecule that strikes it while it's empty. Desorption follows from that by detailed balance. “At once” marks a constant over kT/h, about 10¹³ s⁻¹, where this theory fails and no spread is given. A reaction's rate is how fast an unreacted site is converted for good, if that were its only reaction. A product can fall back until its by-product leaves, or until a further step uses it up, which is assumed to take a second. Only the time that a site spends unreacted is counted, so a rate can exceed that step's. A layer's group that leaves as a molecule counts as lost only once it's in the gas. The rate includes the wait for a molecule, so it can't exceed the collisions, and methods that all reach that limit may still differ on the barrier. Tunnelling, other conformers and a weakly bound molecule's free gliding are left out, so the spread isn't the whole error. These are single steps on an ideal face, and not rates of growth.", "celsius": [150, 250, 350], "pressures_Pa": {"precursor": 10, "inhibitor": 100, "co-reactant": 100}}, "surfaces": {"oxidised Mo": {"is": "amorphous MoO₃ with 4.1 OH per nm² (a model of molybdenum's native oxide)", "note": "This is one patch of 1.5 nm² of one glass, whose sites differ from each other and from other patches'. It has a hollow about 5 Å deep. All of its Mo is Mo(VI), where a real native oxide has lower oxides and the metal beneath it, which can take or give electrons.", "slab's_band_edges_from_the_vacuum_eV": {"r²SCAN+rVV10": {"highest_filled": -8.36, "lowest_empty": -6.07}, "HSE06-D3(BJ)": {"highest_filled": -9.15, "lowest_empty": -5.84}}}, "SiO₂": {"is": "amorphous SiO₂ with 4.1 OH per nm²", "note": "This is one patch of 1.5 nm² of one glass, whose sites differ from each other and from other patches'. It has strained small rings, and hollows about 5 Å deep.", "its_form_here": "These are the values of another form of the surface, 0.02 eV below the prepared one in r²SCAN+rVV10, to which it relaxed once a molecule was taken off.", "slab's_band_edges_from_the_vacuum_eV": {"r²SCAN+rVV10": {"highest_filled": -7.92, "lowest_empty": -1.73}, "HSE06-D3(BJ)": {"highest_filled": -8.86, "lowest_empty": -1.55}}}}, "precursor_on_the_clean_surfaces": {"oxidised Mo": {"doubts": ["Some of these results are doubtful; see the notes after them."], "whole_molecule": {"held_by": "1 hydrogen bond between its O and the face's H", "shortest_distances_Å": {"its O to the face's H": 2.04}, "bader_charge_of_the_bound_molecule_e": 0.03, "binding_energy_eV": {"r²SCAN+rVV10": -0.77, "rev-vdW-DF2": -0.65, "optB88-vdW": -0.91, "HSE06-D3(BJ)": -0.72, "spread": "0.26 eV (34%)"}, "vibrations": "calculated", "desorption": {"log10_prefactor_per_second_at_250_C": 17.3, "log10_rate_constant_per_second": {"r²SCAN+rVV10": [9.4, 10.9, 11.9], "rev-vdW-DF2": [10.8, 12.0, 12.9], "optB88-vdW": [7.7, 9.6, 10.8], "HSE06-D3(BJ)": [10.0, 11.4, 12.4], "spread": [2.4, 2.1]}}}, "fastest_reaction_by_r²SCAN+rVV10_at_250_C": {"equation": "O–H* + Ru(tmm)(CO)₃ → O–Ru(CO)₃(tmm·H)*", "doubts": ["Some of these results are doubtful; see the notes after them."], "sort": "addition of the face's O–H to its tmm ligand and its Ru", "lengths_at_its_top_Å": {"O–H, parting": 1.34, "H–C, forming": 1.38, "Ru–O, forming": 3.14}, "bader_charge_of_the_gas's_atoms_at_its_end_e": 0.81, "reaction_energy_eV": {"r²SCAN+rVV10": -1.53, "rev-vdW-DF2": -1.27, "optB88-vdW": -1.55, "HSE06-D3(BJ)": -1.53, "ωB97M-V": -1.63, "spread": "0.36 eV (24%)"}, "vibrations": "calculated", "log10_prefactor_per_second_at_250_C": 12.9, "notes_on_the_results": {"doubts": ["Its reaction energy is that of a lower form of the product, to which no way was calculated."]}}, "other_reactions": [{"equation": "Ru(tmm)(CO)₃ → C₇H₅O₃Ru* + H*, by C–H scission", "r²SCAN+rVV10": {"reaction_energy_eV": -1.22}, "notes_on_the_results": {"doubts": ["No path was found."]}}, {"equation": "Ru(tmm)(CO)₃ → Ru(tmm)(CO)₂* + CO", "doubts": ["Its top is the highest structure on the lowest way through all that DFT's search calculated, and may be no true saddle."], "r²SCAN+rVV10": {"reaction_energy_with_the_by_product_in_the_gas_eV": 0.41}}], "notes_on_the_results": {"doubts": ["D3's coefficients for Mo switch near these structures, by a step of about 0.18 eV for each such atom, so HSE06-D3(BJ)'s values are less sure."]}}, "SiO₂": {"cell": "1.45 nm², 101 atoms before the gas, 1×1 k-points and 540 eV", "whole_molecule": {"held_by": "1 hydrogen bond between its O and the face's H", "shortest_distances_Å": {"its O to the face's H": 2.04}, "bader_charge_of_the_bound_molecule_e": 0.04, "binding_energy_eV": {"r²SCAN+rVV10": -0.86, "rev-vdW-DF2": -0.73, "optB88-vdW": -1.06, "HSE06-D3(BJ)": -0.93, "ωB97M-V": -0.89, "spread": "0.33 eV (38%)"}, "vibrations": "calculated", "desorption": {"log10_prefactor_per_second_at_250_C": 17.6, "log10_rate_constant_per_second": {"r²SCAN+rVV10": [8.8, 11.6], "rev-vdW-DF2": [10.3, 11.7, 12.7], "optB88-vdW": [6.3, 8.5, 9.9], "HSE06-D3(BJ)": [7.9, 9.8, 11.0], "ωB97M-V": [8.4, 10.2, 11.4]}}}, "fastest_reaction_by_r²SCAN+rVV10_at_250_C": {"equation": "O–H* + Ru(tmm)(CO)₃ → O–Ru(CO)₃(tmm·H)*", "doubts": ["Some of these results are doubtful; see the notes after them."], "sort": "addition of the face's O–H to its tmm ligand and its Ru", "lengths_at_its_top_Å": {"O–H, parting": 1.51, "H–C, forming": 1.3, "Ru–O, forming": 3.41}, "bader_charge_of_the_gas's_atoms_at_its_end_e": 0.73, "reaction_energy_eV": {"r²SCAN+rVV10": -1.23, "rev-vdW-DF2": -1.05, "optB88-vdW": -1.39, "HSE06-D3(BJ)": -1.19, "ωB97M-V": -1.33, "spread": "0.34 eV (28%)"}, "vibrations": "calculated", "log10_prefactor_per_second_at_250_C": 12.0, "notes_on_the_results": {"doubts": ["By r²SCAN+rVV10 at 250 °C its product mostly falls back, so its rate rests on the assumed further step, and would be higher if that is quicker.", "Its reaction energy is that of a lower form of the product, to which no way was calculated."]}}, "other_reactions": [{"equation": "Ru(tmm)(CO)₃ → Ru(tmm)(CO)₂* + CO", "doubts": ["Some of these results are doubtful; see the notes after them."], "r²SCAN+rVV10": {"reaction_energy_with_the_by_product_in_the_gas_eV": 0.93}, "notes_on_the_results": {"doubts": ["Its saddle is very loose, or another motion's."]}}]}}, "inhibitor_on_the_clean_surfaces": {"oxidised Mo": {"doubts": ["Some of these results are doubtful; see the notes after them."], "whole_molecule": {"held_by": "its charge, as an ion, with no bond or hydrogen bond, going by distances", "shortest_distances_Å": {"its H to the face's O": 2.26}, "its_most_stretched_bond": "Si–N, by 6%", "bader_charge_of_the_bound_molecule_e": 0.95, "binding_energy_eV": {"r²SCAN+rVV10": -1.09, "rev-vdW-DF2": -0.82, "optB88-vdW": -1.12, "HSE06-D3(BJ)": -1.23, "spread": "0.41 eV (38%)"}, "vibrations": "calculated", "desorption": {"log10_prefactor_per_second_at_250_C": 16.6, "log10_rate_constant_per_second": {"r²SCAN+rVV10": [5.0, 7.2, 8.7], "rev-vdW-DF2": [8.2, 9.8, 10.9], "optB88-vdW": [4.5, 6.9, 8.4], "HSE06-D3(BJ)": [3.2, 5.8, 7.5], "spread": [5.0, 4.0, 3.4]}}}, "fastest_reaction_by_r²SCAN+rVV10_at_250_C": {"equation": "O–H* + SiMe₃(NMe₂) → O–SiMe₃* + HNMe₂", "doubts": ["Some of these results are doubtful; see the notes after them."], "sort": "exchange of its NMe₂ with the face's O–H", "lengths_at_its_top_Å": {"O–H, parting": 2.07, "H–N, forming": 1.02, "Si–O, forming": 1.92}, "vibrations": "calculated and estimated", "log10_prefactor_per_second_at_250_C": 10.1, "notes_on_the_results": {"doubts": ["A constrained structure stands in for its transition state, so its rate is rough."]}}, "other_reactions": [{"equation": "SiMe₃(NMe₂) → SiMe₃* + NMe₂*", "r²SCAN+rVV10": {"reaction_energy_eV": -1.36}}], "notes_on_the_results": {"doubts": ["In r²SCAN+rVV10 both the bound molecule and the face have gained spin, so an electron has probably moved between them, and the binding includes that.", "The bound molecule is an ion, with a Bader charge of +0.9 e and no bond to the face.", "The search for poses also met a reacted state at about -2.8 eV in r²SCAN+rVV10, below the bound molecule and every product on the surface that is given. No path to it is given, so the molecule may be held more firmly than these values and rates suggest.", "D3's coefficients for Mo switch near these structures, by a step of about 0.17 eV for each such atom, so HSE06-D3(BJ)'s values are less sure.", "The program warned of the electronic state or energy of the bound molecule (changed order)."]}}, "SiO₂": {"cell": "1.45 nm², 101 atoms before the gas, 1×1 k-points and 540 eV", "whole_molecule": {"held_by": "1 hydrogen bond between its N and the face's H", "shortest_distances_Å": {"its N to the face's H": 1.61}, "its_most_stretched_bond": "Si–N, by 3%", "bader_charge_of_the_bound_molecule_e": 0.12, "binding_energy_eV": {"r²SCAN+rVV10": -1.08, "rev-vdW-DF2": -1.06, "optB88-vdW": -1.3, "HSE06-D3(BJ)": -1.18, "ωB97M-V": -1.06, "spread": "0.24 eV (22%)"}, "vibrations": "calculated", "desorption": {"log10_prefactor_per_second_at_250_C": 18.4, "log10_rate_constant_per_second": {"r²SCAN+rVV10": [6.5, 8.8, 10.3], "rev-vdW-DF2": [6.8, 9.0], "optB88-vdW": [4.0, 6.7, 8.6], "HSE06-D3(BJ)": [5.4, 7.9, 9.6], "ωB97M-V": [6.9, 9.1, 10.6]}}}, "fastest_reaction_by_r²SCAN+rVV10_at_250_C": {"equation": "O–H* + SiMe₃(NMe₂) → O–SiMe₃* + HNMe₂", "doubts": ["Some of these results are doubtful; see the notes after them."], "sort": "exchange of its NMe₂ with the face's O–H", "lengths_at_its_top_Å": {"O–H, parting": 2.16, "H–N, forming": 1.02, "Si–O, forming": 1.93}, "desorption_barrier_of_the_by_product_eV": {"r²SCAN+rVV10": 0.51, "rev-vdW-DF2": 0.47, "optB88-vdW": 0.66, "HSE06-D3(BJ)": 0.54, "ωB97M-V": 0.54, "spread": "0.19 eV (37%)"}, "vibrations": "calculated", "log10_prefactor_per_second_at_250_C": 12.1, "notes_on_the_results": {"doubts": ["An approximate top stands in for its transition state, so its rate is rough.", "Its top is a saddle that a separate search of ours found, and wasn't converged again here."]}}}}, "inhibitor_layers": {"oxidised Mo": {"form": "a layer of SiC₃H₉ from SiMe₃(NMe₂), held by Si–O bonds, in place of some of the face's H (SiMe₃(NMe₂) + H* → SiC₃H₉* + C₂H₇N)", "doubts": ["Some of these results are doubtful; see the notes after them."], "molecules_in_the_cell": 4, "molecules_per_nm2": 2.7, "height_Å": 2.9, "bonds_to_the_face": {"Si–O": {"for_each_molecule": 1.0, "mean_Å": 1.69}}, "widest_opening_from_above_Å": 2.3, "widest_opening_with_one_missing_Å": 6.2, "face's_protons_left_in_the_cell": {"O–H": 2}, "energy_of_adding_the_first_eV": {"r²SCAN+rVV10": -1.19, "rev-vdW-DF2": -1.15, "optB88-vdW": -1.31, "HSE06-D3(BJ)": -1.13, "ωB97M-V": -1.03, "spread": "0.28 eV (24%)"}, "loss_by_heat": {"equation": "C₃H₉OSi* + H* → C₃H₁₀OSi", "doubts": ["Its top is the highest structure on the lowest way through all that DFT's search calculated, and may be no true saddle.", "Some of these results are doubtful; see the notes after them."], "reaction_energy_with_the_by_product_in_the_gas_eV": {"r²SCAN+rVV10": 1.15, "rev-vdW-DF2": 0.92, "optB88-vdW": 1.21, "HSE06-D3(BJ)": 0.83, "ωB97M-V": 1.19, "spread": "0.38 eV (33%)"}, "vibrations": "calculated and estimated", "log10_rate_per_molecule_per_second": {"r²SCAN+rVV10": [0.0, 2.6, 4.3], "rev-vdW-DF2": [1.1, 3.5, 5.1], "optB88-vdW": [1.0, 3.3, 5.0], "HSE06-D3(BJ)": [3.9, 5.7, 7.0], "ωB97M-V": [-0.5, 2.2, 4.0], "spread": [4.4, 3.5, 3.0]}, "notes_on_the_results": {"doubts": ["An approximate top stands in for its transition state, so its rate is rough.", "D3's coefficients for Mo switch near these structures, by a step of about 0.17 eV for each such atom, so HSE06-D3(BJ)'s values are less sure.", "The step C₃H₉OSi* + H* → C₃H₁₀OSi uses up a cell's 2 remaining acidic H, so by itself it can take at most 2 of its 4 molecules, and only thins the layer.", "The layer is crowded, in that its weakest molecule gains 0.5 eV less than a lone one in r²SCAN+rVV10. Any one molecule's loss can relieve that, so a fast loss may only thin the layer."]}}, "loss_by_H₂": {"equation": "C₃H₉OSi* + H₂ → C₃H₁₀OSi + H*", "doubts": ["Some of these results are doubtful; see the notes after them."], "reaction_energy_with_the_by_product_in_the_gas_eV": {"r²SCAN+rVV10": 1.48, "rev-vdW-DF2": 1.36, "optB88-vdW": 1.63, "HSE06-D3(BJ)": 0.96, "ωB97M-V": 1.3, "spread": "0.67 eV (45%)"}, "vibrations": "calculated", "log10_rate_per_molecule_per_second": {"r²SCAN+rVV10": [-12.6, -9.5, -7.4], "rev-vdW-DF2": [-12.0, -9.0, -7.0], "optB88-vdW": [-12.2, -9.2, -7.2], "HSE06-D3(BJ)": [-9.3, -6.8, -5.2], "spread": [3.3, 2.7, 2.2]}, "notes_on_the_results": {"doubts": ["A stretch of its way has no located saddle, and a higher one may lie there.", "D3's coefficients for Mo switch near these structures, by a step of about 0.17 eV for each such atom, so HSE06-D3(BJ)'s values are less sure.", "The layer is crowded, in that its weakest molecule gains 0.5 eV less than a lone one in r²SCAN+rVV10. Any one molecule's loss can relieve that, so a fast loss may only thin the layer."]}}, "notes_on_the_results": {"doubts": ["D3's coefficients for Mo switch near these structures, by a step of about 0.17 eV for each such atom, so HSE06-D3(BJ)'s values are less sure."]}}, "SiO₂": {"form": "a layer of SiC₃H₉ from SiMe₃(NMe₂), held by Si–O bonds, in place of some of the face's H (SiMe₃(NMe₂) + H* → SiC₃H₉* + C₂H₇N)", "molecules_in_the_cell": 4, "molecules_per_nm2": 2.8, "bonds_to_the_face": {"Si–O": {"for_each_molecule": 1.0, "mean_Å": 1.67}}, "widest_opening_from_above_Å": 3.2, "widest_opening_with_one_missing_Å": 5.1, "face's_protons_left_in_the_cell": {"O–H": 2}, "energy_of_adding_the_first_eV": {"r²SCAN+rVV10": -1.06, "rev-vdW-DF2": -0.97, "optB88-vdW": -1.11, "HSE06-D3(BJ)": -1.12, "ωB97M-V": -1.06, "spread": "0.15 eV (14%)"}, "loss_by_heat": {"equation": "C₃H₉OSi* + H* → C₃H₁₀OSi", "doubts": ["Some of these results are doubtful; see the notes after them."], "reaction_energy_with_the_by_product_in_the_gas_eV": {"r²SCAN+rVV10": 2.16, "rev-vdW-DF2": 1.95, "optB88-vdW": 2.21, "HSE06-D3(BJ)": 2.31, "ωB97M-V": 2.17, "spread": "0.36 eV (17%)"}, "vibrations": "calculated and estimated", "log10_rate_per_molecule_per_second": {"r²SCAN+rVV10": [-5.6, -1.4, 1.1], "rev-vdW-DF2": [-3.7, -0.4, 1.9], "optB88-vdW": [-6.0, -1.5, 1.2], "HSE06-D3(BJ)": [-7.2, -2.5, 0.2], "ωB97M-V": [-5.7, -1.7, 0.8], "spread": [3.5, 2.1, 1.7]}, "notes_on_the_results": {"doubts": ["Its top has no imaginary vibration among the atoms that were moved, so it's very flat, or needs more of the face to move.", "A path with a saddle 0.28 eV lower was passed over, for its poorer product or its other stages.", "The step C₃H₉OSi* + H* → C₃H₁₀OSi uses up a cell's 2 remaining acidic H, so by itself it can take at most 2 of its 4 molecules, and only thins the layer.", "The layer is crowded, in that its weakest molecule gains 0.4 eV less than a lone one in r²SCAN+rVV10. Any one molecule's loss can relieve that, so a fast loss may only thin the layer."]}}, "loss_by_H₂": {"equation": "C₃H₉Si* + H₂ → C₃H₁₀Si + H*", "doubts": ["Some of these results are doubtful; see the notes after them."], "reaction_energy_with_the_by_product_in_the_gas_eV": {"rev-vdW-DF2": 1.13, "optB88-vdW": 1.4, "HSE06-D3(BJ)": 1.21, "ωB97M-V": 1.29}, "vibrations": "calculated", "log10_rate_per_molecule_per_second": {"rev-vdW-DF2": [-24.9, -19.4, -15.7], "optB88-vdW": [-25.6, -20.0, -16.1], "HSE06-D3(BJ)": [-25.7, -16.2], "ωB97M-V": [-27.4, -21.4, -17.4]}, "notes_on_the_results": {"doubts": ["The layer is crowded, in that its weakest molecule gains 0.4 eV less than a lone one in r²SCAN+rVV10. Any one molecule's loss can relieve that, so a fast loss may only thin the layer."]}}}}, "precursor_on_a_full_layer": {"oxidised Mo": {"note": "These take the layer as given, though r²SCAN+rVV10 doesn't show it to stay at 250 or 350 °C.", "doubts": ["Some of these results are doubtful; see the notes after them."], "not_searched": ["No attack on the inhibitor was searched, since none of the usual sorts suits it and this precursor.", "The clean face's reaction Ru(tmm)(CO)₃ → C₇H₅O₃Ru* + H*, by C–H scission wasn't searched here."], "whole_molecule": {"held_by": "no bond or hydrogen bond, going by distances", "shortest_distances_Å": {"its H to an inhibitor's H": 2.25}, "height_of_its_Ru_above_the_undisturbed_layer's_highest_heavy_atom_Å": 1.9, "bader_charge_of_the_bound_molecule_e": 0.0, "binding_energy_eV": {"r²SCAN+rVV10": -0.51, "rev-vdW-DF2": -0.42, "optB88-vdW": -0.69, "HSE06-D3(BJ)": -0.52, "spread": "0.27 eV (53%)"}, "vibrations": "estimated", "desorption": {"log10_rate_constant_per_second": {"r²SCAN+rVV10": [12.8, "at once", "at once"], "rev-vdW-DF2": ["at once", "at once", "at once"], "optB88-vdW": [10.7, 12.0, 12.9], "HSE06-D3(BJ)": [12.7, "at once", "at once"]}}}, "fastest_reaction_by_r²SCAN+rVV10_at_250_C": {"equation": "O–H* + Ru(tmm)(CO)₃ → O–Ru(CO)₃(tmm·H)*", "doubts": ["Some of these results are doubtful; see the notes after them."], "sort": "addition of the face's O–H to its tmm ligand and its Ru", "lengths_at_its_top_Å": {"O–H, parting": 0.98, "H–C, forming": 2.02, "Ru–O, forming": 2.78}, "vibrations": "estimated", "log10_prefactor_per_second_at_250_C": 12.6, "notes_on_the_results": {"doubts": ["By r²SCAN+rVV10 at 250 °C its product mostly falls back, so its rate rests on the assumed further step, and would be higher if that is quicker.", "Its saddle wasn't followed down to the reactants and the products.", "The search drew one of the face's own O atoms 2.4 Å up, and the energies include that. No barrier to that was calculated.", "The search drew one of the face's own O atoms 2.2 Å up in the products, and the energies include that. No barrier to that was calculated."]}}, "other_reactions": [{"equation": "Ru(tmm)(CO)₃ → Ru(tmm)(CO)₂* + CO", "r²SCAN+rVV10": {"reaction_energy_with_the_by_product_in_the_gas_eV": 1.47}}], "notes_on_the_results": {"doubts": ["D3's coefficients for Mo switch near these structures, by a step of about 0.17 eV for each such atom, so HSE06-D3(BJ)'s values are less sure."]}}, "SiO₂": {"note": "These take the layer as given, though r²SCAN+rVV10 doesn't show it to stay at 350 °C.", "cell": "1.45 nm², with 149 atoms in the slab and its layer, 1×1 k-points and a cutoff of 540 eV", "not_searched": ["No attack on the inhibitor was searched, since none of the usual sorts suits it and this precursor."], "whole_molecule": {"held_by": "no bond or hydrogen bond, going by distances", "shortest_distances_Å": {"its O to the face's Si": 3.42}, "height_of_its_Ru_above_the_undisturbed_layer's_highest_heavy_atom_Å": 1.5, "bader_charge_of_the_bound_molecule_e": -0.02, "binding_energy_eV": {"r²SCAN+rVV10": -0.53, "rev-vdW-DF2": -0.45, "optB88-vdW": -0.72, "HSE06-D3(BJ)": -0.57, "ωB97M-V": -0.59, "spread": "0.27 eV (51%)"}, "vibrations": "estimated", "desorption": {"log10_rate_constant_per_second": {"r²SCAN+rVV10": [12.6, "at once", "at once"], "rev-vdW-DF2": ["at once", "at once", "at once"], "optB88-vdW": [10.3, 11.7, 12.6], "HSE06-D3(BJ)": [12.1, "at once", "at once"], "ωB97M-V": [11.8, 12.9, "at once"]}}}, "other_reactions": [{"equation": "O–H* + Ru(tmm)(CO)₃ → O–Ru(CO)₃(tmm·H)*", "doubts": ["Some of these results are doubtful; see the notes after them."], "notes_on_the_results": {"doubts": ["At 250 °C its product mostly falls back.", "Its saddle wasn't followed down to the reactants and the products."]}}]}}, "precursor_on_a_layer_with_one_molecule_missing": {"oxidised Mo": {"note": "These take the layer as given, though r²SCAN+rVV10 doesn't show it to stay at 250 or 350 °C.", "doubts": ["Some of these results are doubtful; see the notes after them."], "not_searched": ["No attack on the inhibitor was searched, since none of the usual sorts suits it and this precursor.", "The clean face's reaction Ru(tmm)(CO)₃ → C₇H₅O₃Ru* + H*, by C–H scission wasn't searched here."], "whole_molecule": {"held_by": "no bond or hydrogen bond, going by distances", "shortest_distances_Å": {"its O to the face's Mo": 3.18}, "height_of_its_Ru_above_the_undisturbed_layer's_highest_heavy_atom_Å": -1.4, "bader_charge_of_the_bound_molecule_e": 0.01, "binding_energy_eV": {"r²SCAN+rVV10": -0.9, "rev-vdW-DF2": -0.75, "optB88-vdW": -1.13}, "vibrations": "estimated", "desorption": {"log10_prefactor_per_second_at_250_C": 17.6, "log10_rate_constant_per_second": {"r²SCAN+rVV10": [8.2, 10.0], "rev-vdW-DF2": [10.0, 11.4, 12.4], "optB88-vdW": [5.4, 7.7, 9.3], "HSE06-D3(BJ)": [9.5, 11.1, 12.1]}}}, "notes_on_the_results": {"doubts": ["D3's coefficients for Mo switch near these structures, by a step of about 0.18 eV for each such atom, so HSE06-D3(BJ)'s values are less sure."]}}, "SiO₂": {"note": "These take the layer as given, though r²SCAN+rVV10 doesn't show it to stay at 350 °C.", "cell": "1.45 nm², with 137 atoms in the slab and its layer, 1×1 k-points and a cutoff of 540 eV", "not_searched": ["No attack on the inhibitor was searched, since none of the usual sorts suits it and this precursor."], "whole_molecule": {"held_by": "no bond or hydrogen bond, going by distances", "shortest_distances_Å": {"its H to the face's Si": 3.04}, "height_of_its_Ru_above_the_undisturbed_layer's_highest_heavy_atom_Å": 0.5, "bader_charge_of_the_bound_molecule_e": -0.01, "binding_energy_eV": {"r²SCAN+rVV10": -0.66, "rev-vdW-DF2": -0.52, "optB88-vdW": -0.85, "HSE06-D3(BJ)": -0.64, "ωB97M-V": -0.72, "spread": "0.33 eV (50%)"}, "vibrations": "estimated", "desorption": {"log10_prefactor_per_second_at_250_C": 17.6, "log10_rate_constant_per_second": {"r²SCAN+rVV10": [11.0, 12.3, "at once"], "rev-vdW-DF2": [12.6, "at once", "at once"], "optB88-vdW": [8.8, 11.6], "HSE06-D3(BJ)": [12.4, "at once"], "ωB97M-V": [10.4, 11.8, 12.7]}}}, "fastest_reaction_by_r²SCAN+rVV10_at_250_C": {"equation": "O–H* + Ru(tmm)(CO)₃ → O–Ru(CO)₃(tmm·H)*", "doubts": ["Some of these results are doubtful; see the notes after them."], "sort": "addition of the face's O–H to its tmm ligand and its Ru", "lengths_at_its_top_Å": {"O–H, parting": 1.6, "H–C, forming": 1.22}, "vibrations": "estimated", "log10_prefactor_per_second_at_250_C": 12.5, "notes_on_the_results": {"doubts": ["By r²SCAN+rVV10 at 250 °C its product mostly falls back, so its rate rests on the assumed further step, and would be higher if that is quicker."]}}, "other_reactions": [{"equation": "Ru(tmm)(CO)₃ → Ru(tmm)(CO)₂* + CO", "r²SCAN+rVV10": {"reaction_energy_with_the_by_product_in_the_gas_eV": 1.1}}]}}, "comparison": {"about": "These are calculated steps on ideal slabs, and no forecast of whether or where a film grows, even where the methods agree. A rule that we built on such steps called 22 of 50 published cases of selective deposition rightly (44%), where always saying “no selectivity” gets 25. What follows comes from the same states as the rates above. The precursor's uptake is how often an empty site gains it for at least a second. Where the bound molecule stays that long, every collision is assumed to count, less any that a calculated saddle before that state turns back. Otherwise it's the collisions times the chance of its likeliest reaction that leaves its central atom there. It has a range where a product can fall back or carry that atom off, or where the whole molecule, if it ignored its neighbours, would fill most sites but leaves within a second, as the further step that uses that state up takes a second or no time. Where r²SCAN+rVV10 has a by-product leave within that second, its calculated exit is the further step, and gives no range. By our own criterion the inhibitor stays where a lone molecule takes the layer's form within 100 s at 100 Pa, and then can't return to the gas within a second. A form that loses an H to a metal, or an acidic one to a bare metallic nitride's N or a metal's adsorbed O (whose hop to the metal is assumed), stays instead unless it's over 0.2 eV uphill in free energy, with that H adsorbed or gone as H₂ at 0.1 Pa, and always where we lack the H's energy. The layer is then taken to be complete, unless heat removes one of its molecules, or takes one over the top of a scission on a metal (other than a β hydrogen's), within a second, which may only thin it, and the precursor then has no rate. Nor has it where a form that wouldn't last crosses such a top, or loses one of two fragments other than H, sooner than it returns to the gas. Otherwise, where no form stays the surface is taken to be clean, though a few molecules may still break there, and where only another form does, whose layer wasn't calculated, the precursor has no rate. A layer is full by our own cut-off on what a further molecule gains, and a missing molecule's site is as it was before the inhibitor came. Further bonds, cross-links and reactions of a molecule's leftover ligands are left out, and only a few sorts of loss were searched. A form that has given off a by-product is assumed not to return, though on a hydroxylated oxide it might, by taking a neighbouring OH's proton.", "the_inhibitor's_fate": {"oxidised Mo": {"r²SCAN+rVV10": ["stays", "is thinned by heat", "is thinned by heat"], "rev-vdW-DF2": ["is thinned by heat", "is thinned by heat", "is thinned by heat"], "optB88-vdW": ["is thinned by heat", "is thinned by heat", "is thinned by heat"], "HSE06-D3(BJ)": ["is thinned by heat", "is thinned by heat", "is thinned by heat"]}, "SiO₂": {"r²SCAN+rVV10": ["stays", "stays", "is thinned by heat"], "rev-vdW-DF2": ["stays", "stays", "is thinned by heat"], "optB88-vdW": ["stays", "stays", "is thinned by heat"], "HSE06-D3(BJ)": ["stays", "stays", "is thinned by heat"], "ωB97M-V": ["stays", "stays", "is thinned by heat"]}}, "log10_of_the_precursor's_uptake_on_oxidised Mo_over_that_on_SiO₂": {"without the inhibitor": {"r²SCAN+rVV10": [2.4, 2.9, "0.5 to 4.7"], "rev-vdW-DF2": [1.7, "0.9 to 2.7", "-1.0 to 5.1"], "optB88-vdW": [-0.1, "0.0 to 1.7", "-1.5 to 3.8"], "HSE06-D3(BJ)": [2.7, "2.1 to 3.6", "0.1 to 5.5"], "spread": [2.8, 2.9, 2.0]}}, "at_250_C": {"the inhibitor": "By r²SCAN+rVV10, on oxidised Mo the inhibitor is thinned by heat, and on SiO₂ it stays. On oxidised Mo the inhibitor's own barrier is rough, as its top is no saddle. On oxidised Mo heat removes a better-held molecule of the layer in very roughly 10^-3 s (C₃H₉OSi* + H* → C₃H₁₀OSi, +1.2 eV), but that uses up the acidic H, and so only thins it. What that leaves can differ from the calculated gap. On SiO₂ the inhibitor's own barrier is rough, as its top is no saddle. On SiO₂ heat removes a better-held molecule of the layer in very roughly 10^1 s (C₃H₉OSi* + H* → C₃H₁₀OSi, +2.2 eV), but that uses up the acidic H, and so only thins it. What that leaves can differ from the calculated gap. On SiO₂ one more molecule would still lower the free energy, by about 0.5 eV. On SiO₂ our full layer is denser than most measured trimethylsilyl layers on silica, so a real one may block far less.", "without the inhibitor": "By r²SCAN+rVV10, on oxidised Mo the precursor is taken up by reacting (O–H* + Ru(tmm)(CO)₃ → O–Ru(CO)₃(tmm·H)*), at about 10^-1 s⁻¹. On oxidised Mo a reaction whose path wasn't found could be faster. On SiO₂ the precursor is taken up by reacting (O–H* + Ru(tmm)(CO)₃ → O–Ru(CO)₃(tmm·H)*), at about 10^-4 s⁻¹. Its calculated uptake is at least tenfold faster on oxidised Mo by r²SCAN+rVV10 and HSE06-D3(BJ), but left undecided between the two by rev-vdW-DF2 and optB88-vdW."}}}